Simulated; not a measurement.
{"formula": "CsErS2", "space_group": "P6_3/mmc", "property": "barrier to an atom's migration", "of": {"atom": "S", "mechanism": "interstitial", "path": "the easiest"}, "method": {"name": "r²SCAN+rVV10 in a supercell, on paths from nudged elastic bands in the learned potential PET-OMat", "program": "Our DFT code, with UPET 0.3.1 and ASE 3.30 for the paths", "known_error": "For insulators' own interstitials we have compared only four barriers with measurements, and plain r²SCAN was 0.2 to 0.4 eV too low for F in three fluorites, and 0.06 for Ag in AgBr."}, "notes": ["The barrier is the least energy, above the lowest form of one isolated interstitial, at which the hops that were found join into an endless path. The energy to make the interstitial, its binding to other defects, and zero-point motion are left out.", "The supercell has 72 atoms and repeats every 12.0 Å, with the crystal's lattice held. The supercell is neutral, but its interstitial may pass charge to the crystal's bands, and a real one may be charged.", "Each energy has its own size correction, for the strain between the defect and its periodic copies, which the potential finds in a cell of 216 atoms.", "The search follows a limited number of forms and hops, and can miss a lower path.", "Fixed settings of the search for hops, unless a run says otherwise: BFGS relaxes the defect's forms to 0.015 eV/Å or for 150 steps, whichever comes first. Each hop is first relaxed halfway along, in up to 5 of the roomiest ways past the atoms in between. Only hops that may bear on a barrier, and a few more, get a band, by one of those ways. Another way gets one only if its middle lies below that band's top, so a lower way can be missed. A band starts with 5 to 9 images between its ends, and has springs of 1 eV/Å² and the improved tangent. FIRE moves it to 0.3 eV/Å or for 25 steps, and then, with its top image climbing and looser limits for the others, to 0.04 eV/Å or for 80 steps. A band that passes a resting place is split there. A top image that hasn't settled is then moved on its own, by BFGS. A hop is given up if its ends relax to other places, if over 0.12 eV/Å is left on its top image, or if an atom jumps over 2.2 Å between images. In a larger cell BFGS relaxes each form and saddle to 0.01 eV/Å or for 110 steps, with a saddle kept from moving along its unstable mode, or along its band if none is found. It counts as lost there if its fastest atom's distance to one of its 4 nearest neighbours changes by over 0.3 Å. Any band still running 120 minutes into the search is stopped, and so is any relaxation at 180 minutes.", "Fixed settings of the denser bands in PET-OMat: up to 12 hops that still have no saddle, and may decide the easiest path or the barrier that was asked for, get such bands from two starts, and keep the lower. Those have 7 to 35 images between their ends, whatever number the run has set, and springs of 5 eV/Å². FIRE moves them whole for up to 250 steps, and only then do their top images climb, by BFGS. They are given up 220 minutes into the search, and in this potential the search's other two limits on time are 180 minutes longer than usual.", "Fixed settings of DFT's correction of a hop: it takes up to 10 quasi-Newton steps, which start from the potential's force constants and move no atom over 0.2 Å. They end once the next is predicted to change the energy by under 0.02 eV, or 0.06 after the last that is allowed, and that change is added. A saddle whose first forces reach 0.15 eV/Å (rms) is also tested by a step off it, if any step is left.", "The remaining notes are on the crystal's structure and ground state.", "Er is calculated as trivalent, with its 4f electrons held in the core, so their moment and levels are left out. Its PAW file is pslibrary's, regenerated with an added f projector that was set by agreement with VASP.", "The gap in r²SCAN+rVV10 is usually too narrow, but the 4f levels that are left out, above all Pr's and Tb's, can really lie inside a wide gap, and make the real one narrower still."], "caution": "Some of these results are doubtful; see the notes after them.", "structure": {"cell": {"a": 4.014, "c": 15.987}, "sites": [["Cs", "2c", "1/3", "2/3", 0.25], ["Er", "2a", 0, 0, 0], ["S", "4f", "1/3", "2/3", 0.5909]], "relaxed_in": "r²SCAN+rVV10", "starting_structure": "a calculated one from the Open Quantum Materials Database"}, "values": {"barrier_eV": 0.39, "path_crosses_the_crystal": "in the ab plane", "hops_calculated_in_DFT": [{"between": "form A and form A", "atoms_move_by_Å": [1.93, 1.08, 1.08], "saddle_above_the_lowest_form_eV": 0.39}], "neighbours_of_the_atom_that_moves_farthest": {"at_the_limiting_saddle": "1 Er at 2.50 Å, 1 Cs at 3.00 Å and 2 S at 2.33 to 2.38 Å", "nearest_other_atom_there": "S at 3.49 Å", "nearest_Er_there_had_they_not_moved": "2.13 Å"}, "size_correction_in_the_barrier_eV": 0.0, "by_the_learned_potential_alone": {"barrier_eV": 0.38, "energies_along_the_limiting_hop_without_size_correction_eV": [0.0, 0.08, 0.24, 0.38, 0.27, 0.1, 0.0], "limiting_hop_bows_by_Å": 0.2}}, "ground_state": {"method": "r²SCAN+rVV10", "program": "our DFT code", "energy_above_hull_meV_per_atom": 0, "magnetic_order_without_4f_moments": "none"}, "notes_on_the_results": {"notes": ["The potential's own figures, the hops' lengths, the neighbours at the saddle and the size corrections come from structures that the learned potential PET-OMat relaxed and DFT didn't. The potential was trained on PBE.", "As the potential relaxes it, without DFT, the interstitial can rest in several forms. Form A is a pair of S atoms 2.09 Å apart, in place of one on a site of S. Form B, which is 0.32 eV higher, is at (0.39, 0.19, 0.15), with 1 Er at 2.69 Å, 3 Cs at 3.04 to 3.46 Å and 1 S at 2.04 Å.", "For the interstitial and the saddle, DFT's energy is that of a structure which the potential relaxed and DFT didn't, since DFT's forces on it were already small. The path that was followed crosses the crystal along a, or along a like direction in a separate row. With other hops, which only the potential followed here and puts no higher than the limiting one, a path crosses the crystal in the ab plane.", "The interstitial and the saddle were both started with a spin, and ended with none.", "On the potential's interstitial and saddle, r²SCAN+rVV10 found forces of 0.04 eV/Å (rms), for which the change from relaxing, under 0.02 eV, was only estimated.", "Of 40 candidate hops, the potential has a finished band for 33. The search dropped 4 of the 40 beforehand, for lying over about 5 eV halfway or for sliding to another resting place. With no correction for the cell's size, it has the limiting hop's top at 0.38 eV. The lowest hops that this calculation left to the potential are one from form A to form A, in which the interstitial only turns in place, 2 atoms moving by 1.18 and 0.90 Å, with its top at 0.35 eV; one from form A to form B, in which 2 atoms move together, by 1.08 and 0.94 Å, at 0.38 eV; one from form A to form B, in which 2 atoms move together, by 3.87 and 1.08 Å, at 1.05 eV. Those with no finished band include one from form A to form B, in which 2 atoms move, by 3.50 and 1.08 Å, whose roughly relaxed middle lies at 0.75 eV.", "Joining hops into one network in all three directions takes 0.90 eV, by a calculation that rests partly on structures which only the potential relaxed.", "For such a defect a potential can be much farther from DFT than for a simple ion in a salt. To the potential this lattice is squeezed, with a mean pressure of 1.4 GPa, which can shift its own values.", "In the supercell the potential has 0.38 eV for the saddle that limits its own easiest path, and on the same structures, with no atom moved, a second potential, MACE-MPA-0, has 0.43 eV."]}, "run_times": {"this_property": ["The learned potential PET-OMat, relaxations and nudged elastic bands for an interstitial's hops, then single points of the smaller cell in MACE-MPA-0 (73 atoms, at least 33 paths, minima and saddles relaxed again with 217 atoms): 36 min on 16 vCPUs (AMD EPYC).", "The learned potential PET-OMat, finite-difference Hessian to precondition DFT's steps, 2 runs (73 atoms): 52 s each on 4 vCPUs (AMD EPYC).", "Our DFT code, r²SCAN+rVV10 single point, 2 runs (73 atoms, 1 k-point, spin-polarised): 20 to 37 s each on 16 vCPUs.", "Together these used 9.9 vCPU-hours."]}}